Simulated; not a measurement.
{"pair": "F–Ca", "atomic_numbers": [9, 20], "series": ["Short-range repulsion between F and another atom", "Short-range repulsion between Ca and another atom"], "about": "The energy of two neutral atoms as they're pushed together, over that of the separate atoms in the same method. It sets how an ion scatters and slows in plasma etching, sputtering and implantation. Each value is that of the lowest electronic state found with the nuclei at rest. A real collision can be too fast to stay in that state, and can eject electrons, and in a solid the neighbours change the last few eV.", "method": "All-electron calculations in PySCF, spin-unrestricted, with scalar relativity (spin-free X2C), Gaussian nuclei, density fitting and no spin–orbit coupling. The basis is Dyall's uncontracted all-electron triple-zeta one, to which we added even-tempered diffuse functions, and d and f functions in its gaps. It has no counterpoise correction. Of the functionals, r²SCAN is the main one, and only ωB97M-V has a term for dispersion.", "search": "At each distance r²SCAN searched the spins and the numbers of filled σ, π, δ and φ orbitals, in the like double-zeta basis, with real orbitals and the symmetry C2v. It moved one electron at a time, tried the neighbouring distances' configurations and orbitals, and tried opposite spins on the two atoms. The other methods ranked up to twelve of its configurations within 2 eV of its lowest, in that basis. Its own lowest few and each of theirs were then run in the triple-zeta basis, where each method gives its lowest. They all start from r²SCAN's orbitals, so they can miss a state that it puts higher or lacks, as where Hartree–Fock would part the two spins further, or slide into another of the same symmetry. No solution's stability was tested, so one may be a saddle point, and too high. For each free atom, up to eight within 2 eV were run in every method. A d-block atom was also run from every high-spin filling of its s and d orbitals, and of their hybrids. Under about 100 eV, Hartree–Fock then made a like search of its own for the pair, and gives the lower of its two results. MP2 and CCSD(T) weren't run on that search's states.", "correlated_methods": "CCSD(T) is unrestricted MP2 in the triple-zeta basis, plus the difference between CCSD(T) and MP2 in the double-zeta one, without its highest empty orbitals. For the pair it's the lowest over the configurations that are lowest in r²SCAN, ωB97M-V or MP2. A run with an amplitude over 0.6 has broken down, and isn't counted, for the pair or for an atom. CCSD(T) also needs the same Hartree–Fock determinant in both bases. So under 100 eV it isn't given where a jump in the difference between their MP2 correlation energies suggests otherwise, as at about 0.2% of points. MP2 and CCSD(T) correlate all 29 electrons.", "formulas": "ZBL, Kr–C and Molière aren't calculations of this pair. They're the general screened Coulomb formulas that simulators of sputtering and implantation use, with the last two on Firsov's screening length, as in SDTrimSP's manual (Mutzke et al., report IPP 2019-02).", "numerical_checks": "A sample of 89 pairs was searched again, about twice as widely. Atoms with open d shells are the hardest to search, and there is one such atom in 39 of those pairs, and two in 14. Of the sample's 1845 distances, the second search was over 0.05 eV lower at 5 (at worst by 0.08 eV, for Mg–La at 2.2 Å, or 4% of its energy of 2.11 eV), and the first at 4 (at worst by 0.12 eV, for Br–Zr at 2 Å, or 7.1% of its energy of -1.67 eV). At 24 test geometries of 12 pairs, a much finer grid, exact integrals on the same density, and dropping fewer nearly dependent functions each moved r²SCAN's repulsion by at most 0.004 eV, and at most 0.7%.", "lab_check": "This sort of pair hasn't been checked against measurements, which we have only for pairs of noble gases. Pairs of noble gases missed our check against 26 curves of 14 pairs, which were fitted to the scattering of fast beams between 1954 and 1974, and mostly come from one review (Leonas, Sov. Phys. Usp. 15, 266 (1973)). At the middles of those curves, from 0.4 to 78 eV, r²SCAN's closest approach is off by a mean 5.4% (the mark was 5%, the signed mean is +3.7% and the worst 13%), CCSD(T)'s by 5.4% and the ZBL formula's by 9.7%. In its changes between pairs, of a mean 0.61 Å, r²SCAN is off by 21% (the mark was a third), with the right sign in 219 of the 222 over 0.1 Å.", "free_atoms_in_r²SCAN": {"F": {"spin": 1, "highest_filled_level_eV": -10.77}, "Ca": {"spin": 0, "highest_filled_level_eV": -3.83}}, "energies_eV": [{"distance_Å": 0.125, "r²SCAN": 9156.9, "LDA": 9144.6, "PBE0": 9156.6, "ωB97M-V": 9160.0, "Hartree–Fock": 9169.4, "MP2": 9159.8, "CCSD(T)": 9161.6, "ZBL": 8796.0, "Kr–C": 9097.5, "Molière": 8703.7}, {"distance_Å": 0.15, "r²SCAN": 6725.4, "LDA": 6713.6, "PBE0": 6725.3, "ωB97M-V": 6728.6, "Hartree–Fock": 6737.7, "MP2": 6729.1, "CCSD(T)": 6730.5, "ZBL": 6413.1, "Kr–C": 6658.2, "Molière": 6379.2}, {"distance_Å": 0.2, "r²SCAN": 3922.6, "LDA": 3912.5, "PBE0": 3922.3, "ωB97M-V": 3925.1, "Hartree–Fock": 3932.0, "MP2": 3925.3, "CCSD(T)": 3926.3, "ZBL": 3743.8, "Kr–C": 3935.0, "Molière": 3786.4}, {"distance_Å": 0.25, "r²SCAN": 2454.5, "LDA": 2445.7, "PBE0": 2454.1, "ωB97M-V": 2456.4, "Hartree–Fock": 2461.8, "MP2": 2456.2, "CCSD(T)": 2456.9, "ZBL": 2370.4, "Kr–C": 2533.0, "Molière": 2461.4}, {"distance_Å": 0.3, "r²SCAN": 1632.5, "LDA": 1624.4, "PBE0": 1632.2, "ωB97M-V": 1634.2, "Hartree–Fock": 1639.5, "MP2": 1634.0, "CCSD(T)": 1634.8, "ZBL": 1584.3, "Kr–C": 1723.5, "Molière": 1703.1}, {"distance_Å": 0.35, "r²SCAN": 1146.9, "LDA": 1139.5, "PBE0": 1146.8, "ωB97M-V": 1148.6, "Hartree–Fock": 1153.8, "MP2": 1148.5, "CCSD(T)": 1149.4, "ZBL": 1101.8, "Kr–C": 1219.3, "Molière": 1232.9}, {"distance_Å": 0.4, "r²SCAN": 842.0, "LDA": 835.9, "PBE0": 841.9, "ωB97M-V": 843.8, "Hartree–Fock": 847.5, "MP2": 843.5, "CCSD(T)": 844.2, "ZBL": 790.3, "Kr–C": 888.0, "Molière": 923.1}, {"distance_Å": 0.45, "r²SCAN": 631.5, "LDA": 626.3, "PBE0": 631.5, "ωB97M-V": 633.3, "Hartree–Fock": 636.9, "MP2": 633.2, "CCSD(T)": 633.8, "ZBL": 581.2, "Kr–C": 661.5, "Molière": 708.8}, {"distance_Å": 0.5, "r²SCAN": 471.0, "LDA": 466.6, "PBE0": 471.0, "ωB97M-V": 472.5, "Hartree–Fock": 475.6, "MP2": 472.6, "CCSD(T)": 473.0, "ZBL": 436.4, "Kr–C": 502.1, "Molière": 555.0}, {"distance_Å": 0.6, "r²SCAN": 257.6, "LDA": 254.4, "PBE0": 257.8, "ωB97M-V": 258.9, "Hartree–Fock": 261.1, "MP2": 258.8, "CCSD(T)": 259.2, "ZBL": 258.5, "Kr–C": 302.3, "Molière": 354.9}, {"distance_Å": 0.7, "r²SCAN": 143.4, "LDA": 140.5, "PBE0": 143.4, "ωB97M-V": 144.1, "Hartree–Fock": 146.6, "MP2": 144.1, "CCSD(T)": 144.5, "ZBL": 161.2, "Kr–C": 190.8, "Molière": 235.8}, {"distance_Å": 0.8, "r²SCAN": 82.65, "LDA": 80.11, "PBE0": 82.63, "ωB97M-V": 83.31, "Hartree–Fock": 85.75, "MP2": 83.38, "CCSD(T)": 83.81, "ZBL": 104.4, "Kr–C": 124.9, "Molière": 160.8}, {"distance_Å": 0.9, "r²SCAN": 49.37, "LDA": 47.13, "PBE0": 49.4, "ωB97M-V": 50.01, "Hartree–Fock": 52.43, "MP2": 50.16, "CCSD(T)": 50.57, "ZBL": 69.61, "Kr–C": 84.15, "Molière": 111.6}, {"distance_Å": 1.0, "r²SCAN": 30.2, "LDA": 28.23, "PBE0": 30.28, "ωB97M-V": 30.83, "Hartree–Fock": 33.22, "MP2": 31.03, "CCSD(T)": 31.42, "ZBL": 47.53, "Kr–C": 58.05, "Molière": 78.57}, {"distance_Å": 1.1, "r²SCAN": 18.17, "LDA": 16.43, "PBE0": 18.33, "ωB97M-V": 18.85, "Hartree–Fock": 21.24, "MP2": 19.01, "CCSD(T)": 19.43, "ZBL": 33.09, "Kr–C": 40.81, "Molière": 55.89}, {"distance_Å": 1.2, "r²SCAN": 9.907, "LDA": 8.352, "PBE0": 10.15, "ωB97M-V": 10.64, "Hartree–Fock": 13.01, "MP2": 10.7, "CCSD(T)": 11.16, "ZBL": 23.41, "Kr–C": 29.14, "Molière": 40.1}, {"distance_Å": 1.3, "r²SCAN": 4.048, "LDA": 2.659, "PBE0": 4.35, "ωB97M-V": 4.793, "Hartree–Fock": 7.046, "MP2": 4.755, "CCSD(T)": 5.234, "ZBL": 16.81, "Kr–C": 21.07, "Molière": 28.98}, {"distance_Å": 1.4, "r²SCAN": -0.016, "LDA": -1.244, "PBE0": 0.328, "ωB97M-V": 0.716, "Hartree–Fock": 2.772, "MP2": 0.605, "CCSD(T)": 1.077, "ZBL": 12.23, "Kr–C": 15.39, "Molière": 21.06}, {"distance_Å": 1.5, "r²SCAN": -2.709, "LDA": -3.789, "PBE0": -2.339, "ωB97M-V": -2.004, "Hartree–Fock": -0.157, "MP2": -2.166, "CCSD(T)": -1.715, "ZBL": 9.001, "Kr–C": 11.33, "Molière": 15.39}, {"distance_Å": 1.6, "r²SCAN": -4.394, "LDA": -5.349, "PBE0": -4.01, "ωB97M-V": -3.725, "Hartree–Fock": -2.059, "MP2": -3.926, "CCSD(T)": -3.494, "ZBL": 6.699, "Kr–C": 8.403, "Molière": 11.3}], "closest_approach": {"about": "The turning point of a head-on collision with that energy in the centre-of-mass frame, by interpolating each method's energies.", "values": [{"energy_eV": 1, "distance_Å": {"r²SCAN": 1.371, "LDA": 1.338, "PBE0": 1.38, "ωB97M-V": 1.392, "Hartree–Fock": 1.456, "MP2": 1.389, "CCSD(T)": 1.402, "ZBL": 2.336, "Kr–C": 2.359, "Molière": 2.421}, "formulas'_errors_in_%_of_r²SCAN's_distance": {"ZBL": 70.4, "Kr–C": 72.0, "Molière": 76.6}, "of_the_methods_but_Hartree–Fock": {"spread_in_%_of_r²SCAN's_distance": 4.7, "against_ZBL": "all stop the atoms closer together"}}, {"energy_eV": 3, "distance_Å": {"r²SCAN": 1.322, "LDA": 1.293, "PBE0": 1.329, "ωB97M-V": 1.339, "Hartree–Fock": 1.394, "MP2": 1.338, "CCSD(T)": 1.349, "ZBL": 1.891, "Kr–C": 1.959, "Molière": 2.042}, "formulas'_errors_in_%_of_r²SCAN's_distance": {"ZBL": 43.0, "Kr–C": 48.1, "Molière": 54.4}, "of_the_methods_but_Hartree–Fock": {"spread_in_%_of_r²SCAN's_distance": 4.2, "against_ZBL": "all stop the atoms closer together"}}, {"energy_eV": 10, "distance_Å": {"r²SCAN": 1.199, "LDA": 1.177, "PBE0": 1.202, "ωB97M-V": 1.209, "Hartree–Fock": 1.246, "MP2": 1.21, "CCSD(T)": 1.217, "ZBL": 1.465, "Kr–C": 1.542, "Molière": 1.64}, "formulas'_errors_in_%_of_r²SCAN's_distance": {"ZBL": 22.2, "Kr–C": 28.6, "Molière": 36.8}, "of_the_methods_but_Hartree–Fock": {"spread_in_%_of_r²SCAN's_distance": 3.4, "against_ZBL": "all stop the atoms closer together"}}, {"energy_eV": 30, "distance_Å": {"r²SCAN": 1.001, "LDA": 0.988, "PBE0": 1.002, "ωB97M-V": 1.006, "Hartree–Fock": 1.023, "MP2": 1.007, "CCSD(T)": 1.01, "ZBL": 1.128, "Kr–C": 1.191, "Molière": 1.289}, "formulas'_errors_in_%_of_r²SCAN's_distance": {"ZBL": 12.6, "Kr–C": 19.0, "Molière": 28.8}, "of_the_methods_but_Hartree–Fock": {"spread_in_%_of_r²SCAN's_distance": 2.2, "against_ZBL": "all stop the atoms closer together"}}, {"energy_eV": 100, "distance_Å": {"r²SCAN": 0.765, "LDA": 0.76, "PBE0": 0.765, "ωB97M-V": 0.766, "Hartree–Fock": 0.77, "MP2": 0.766, "CCSD(T)": 0.767, "ZBL": 0.81, "Kr–C": 0.855, "Molière": 0.931}, "formulas'_errors_in_%_of_r²SCAN's_distance": {"ZBL": 6.0, "Kr–C": 11.9, "Molière": 21.8}, "of_the_methods_but_Hartree–Fock": {"spread_in_%_of_r²SCAN's_distance": 0.9, "against_ZBL": "all stop the atoms closer together"}}, {"energy_eV": 300, "distance_Å": {"r²SCAN": 0.574, "LDA": 0.573, "PBE0": 0.575, "ωB97M-V": 0.575, "Hartree–Fock": 0.576, "MP2": 0.575, "CCSD(T)": 0.575, "ZBL": 0.57, "Kr–C": 0.602, "Molière": 0.64}, "formulas'_errors_in_%_of_r²SCAN's_distance": {"ZBL": -0.7, "Kr–C": 4.7, "Molière": 11.4}, "of_the_methods_but_Hartree–Fock": {"spread_in_%_of_r²SCAN's_distance": 0.5, "against_ZBL": "all stop the atoms farther apart"}}, {"energy_eV": 1000, "distance_Å": {"r²SCAN": 0.3715, "LDA": 0.3704, "PBE0": 0.3715, "ωB97M-V": 0.3718, "Hartree–Fock": 0.3725, "MP2": 0.3718, "CCSD(T)": 0.3719, "ZBL": 0.3642, "Kr–C": 0.3808, "Molière": 0.3857}, "formulas'_errors_in_%_of_r²SCAN's_distance": {"ZBL": -2.0, "Kr–C": 2.5, "Molière": 3.8}, "of_the_methods_but_Hartree–Fock": {"spread_in_%_of_r²SCAN's_distance": 0.4, "against_ZBL": "all stop the atoms farther apart"}}, {"energy_eV": 3000, "distance_Å": {"r²SCAN": 0.2277, "LDA": 0.2274, "PBE0": 0.2277, "ωB97M-V": 0.2278, "Hartree–Fock": 0.228, "MP2": 0.2278, "CCSD(T)": 0.2278, "ZBL": 0.2234, "Kr–C": 0.2299, "Molière": 0.226}, "formulas'_errors_in_%_of_r²SCAN's_distance": {"ZBL": -1.9, "Kr–C": 0.9, "Molière": -0.8}, "of_the_methods_but_Hartree–Fock": {"spread_in_%_of_r²SCAN's_distance": 0.2, "against_ZBL": "all stop the atoms farther apart"}}]}, "momentum_transfer_cross_section": {"about": "The classical scattering integral of 1 − cos θ over the impact area, at that energy in the centre-of-mass frame, by our own quadrature. A calculated curve counts only where it's positive, so the pair's attraction is left out. The nuclear stopping is the energy that the moving atom loses to one at rest, integrated over the impact area, and so is that area times half its loss in a head-on collision. It's for the elements' mean masses, and leaves out electronic stopping.", "values": [{"energy_eV": 100, "area_Å²": {"r²SCAN": 2.21, "LDA": 2.18, "PBE0": 2.21, "ωB97M-V": 2.22, "Hartree–Fock": 2.26, "MP2": 2.23, "CCSD(T)": 2.23, "ZBL": 2.56, "Kr–C": 2.86, "Molière": 3.39}, "formulas'_errors_in_%_of_r²SCAN's_area": {"ZBL": 15.6, "Kr–C": 29.1, "Molière": 53.2}, "nuclear_stopping": {"F on Ca": {"energy_in_the_laboratory_eV": 147, "eV_Å²": {"r²SCAN": 142.0, "ZBL": 165.0}}, "Ca on F": {"energy_in_the_laboratory_eV": 311, "eV_Å²": {"r²SCAN": 300.0, "ZBL": 347.0}}}}, {"energy_eV": 300, "area_Å²": {"r²SCAN": 1.28, "LDA": 1.27, "PBE0": 1.28, "ωB97M-V": 1.28, "Hartree–Fock": 1.29, "MP2": 1.28, "CCSD(T)": 1.28, "ZBL": 1.32, "Kr–C": 1.48, "Molière": 1.72}, "formulas'_errors_in_%_of_r²SCAN's_area": {"ZBL": 3.5, "Kr–C": 15.4, "Molière": 34.4}, "nuclear_stopping": {"F on Ca": {"energy_in_the_laboratory_eV": 442, "eV_Å²": {"r²SCAN": 247.0, "ZBL": 255.0}}, "Ca on F": {"energy_in_the_laboratory_eV": 933, "eV_Å²": {"r²SCAN": 521.0, "ZBL": 539.0}}}}, {"energy_eV": 1000, "area_Å²": {"r²SCAN": 0.606, "LDA": 0.602, "PBE0": 0.606, "ωB97M-V": 0.607, "Hartree–Fock": 0.609, "MP2": 0.607, "CCSD(T)": 0.607, "ZBL": 0.573, "Kr–C": 0.633, "Molière": 0.682}, "formulas'_errors_in_%_of_r²SCAN's_area": {"ZBL": -5.4, "Kr–C": 4.5, "Molière": 12.5}, "nuclear_stopping": {"F on Ca": {"energy_in_the_laboratory_eV": 1474, "eV_Å²": {"r²SCAN": 390.0, "ZBL": 369.0}}, "Ca on F": {"energy_in_the_laboratory_eV": 3110, "eV_Å²": {"r²SCAN": 822.0, "ZBL": 777.0}}}}, {"energy_eV": 3000, "area_Å²": {"r²SCAN": 0.243, "LDA": 0.242, "PBE0": 0.243, "ωB97M-V": 0.244, "Hartree–Fock": 0.244, "MP2": 0.244, "CCSD(T)": 0.244, "ZBL": 0.234, "Kr–C": 0.252, "Molière": 0.252}, "formulas'_errors_in_%_of_r²SCAN's_area": {"ZBL": -3.9, "Kr–C": 3.6, "Molière": 3.4}, "nuclear_stopping": {"F on Ca": {"energy_in_the_laboratory_eV": 4422, "eV_Å²": {"r²SCAN": 470.0, "ZBL": 451.0}}, "Ca on F": {"energy_in_the_laboratory_eV": 9329, "eV_Å²": {"r²SCAN": 991.0, "ZBL": 952.0}}}}]}, "electronic_states": {"about": "In r²SCAN. The screening is the energy as a share of the bare nuclei's repulsion. The spin is the excess of electrons with one spin over those with the other, or 2S. Where S² is well over S(S + 1), the determinant mixes several spin states, and its spin needn't be the true ground state's. Other methods' spins are given where their lowest configuration's differs. A dipole is positive if the second atom's end is. The next configuration's energy is over the lowest's, and is given only where one that was run lies within 1 eV. It has to differ in its numbers of σ, π, δ or φ electrons, or of doubly filled orbitals.", "values": [{"distance_Å": 0.125, "screening": 0.442, "electrons": "14 σ, 12 π, 3 δ", "spin": 1, "S²": 0.75, "highest_filled_level_eV": -4.03, "dipole_D": 5.15, "next_configuration_eV": 0.53, "starts_tried": 9}, {"distance_Å": 0.15, "screening": 0.389, "electrons": "14 σ, 12 π, 3 δ", "spin": 1, "S²": 0.75, "highest_filled_level_eV": -4.26, "dipole_D": 4.91, "next_configuration_eV": 0.9, "starts_tried": 8}, {"distance_Å": 0.2, "screening": 0.303, "electrons": "14 σ, 12 π, 3 δ", "spin": 1, "S²": 0.75, "highest_filled_level_eV": -4.51, "dipole_D": 4.55, "next_configuration_eV": 0.88, "starts_tried": 7}, {"distance_Å": 0.25, "screening": 0.237, "electrons": "14 σ, 12 π, 3 δ", "spin": 1, "S²": 0.75, "highest_filled_level_eV": -4.58, "dipole_D": 3.92, "next_configuration_eV": 0.9, "starts_tried": 7}, {"distance_Å": 0.3, "screening": 0.189, "electrons": "14 σ, 12 π, 3 δ", "spin": 1, "S²": 0.76, "highest_filled_level_eV": -4.69, "dipole_D": 2.28, "starts_tried": 12}, {"distance_Å": 0.35, "screening": 0.155, "electrons": "14 σ, 12 π, 3 δ", "spin": 1, "S²": 0.76, "highest_filled_level_eV": -2.96, "dipole_D": 0.09, "spin_in_other_methods": {"Hartree–Fock": 3}, "starts_tried": 16}, {"distance_Å": 0.4, "screening": 0.13, "electrons": "15 σ, 12 π, 2 δ", "spin": 3, "S²": 3.75, "highest_filled_level_eV": -3.63, "dipole_D": 0.88, "next_configuration_eV": 0.45, "starts_tried": 18}, {"distance_Å": 0.45, "screening": 0.11, "electrons": "15 σ, 12 π, 2 δ", "spin": 3, "S²": 3.75, "highest_filled_level_eV": -3.58, "dipole_D": 0.8, "starts_tried": 18}, {"distance_Å": 0.5, "screening": 0.0909, "electrons": "15 σ, 12 π, 2 δ", "spin": 3, "S²": 3.75, "highest_filled_level_eV": -3.28, "dipole_D": 0.45, "starts_tried": 23}, {"distance_Å": 0.6, "screening": 0.0596, "electrons": "16 σ, 12 π, 1 δ", "spin": 1, "S²": 1.26, "highest_filled_level_eV": -2.83, "dipole_D": 0.6, "next_configuration_eV": 0.28, "starts_tried": 19}, {"distance_Å": 0.7, "screening": 0.0387, "electrons": "17 σ, 12 π", "spin": 1, "S²": 0.75, "highest_filled_level_eV": -2.74, "dipole_D": 0.98, "next_configuration_eV": 0.54, "starts_tried": 15}, {"distance_Å": 0.8, "screening": 0.0255, "electrons": "17 σ, 12 π", "spin": 1, "S²": 0.75, "highest_filled_level_eV": -2.6, "dipole_D": -0.24, "next_configuration_eV": 0.55, "starts_tried": 8}, {"distance_Å": 0.9, "screening": 0.0171, "electrons": "17 σ, 12 π", "spin": 1, "S²": 0.75, "highest_filled_level_eV": -2.53, "dipole_D": -1.69, "next_configuration_eV": 0.68, "starts_tried": 8}, {"distance_Å": 1.0, "screening": 0.0117, "electrons": "17 σ, 12 π", "spin": 1, "S²": 0.75, "highest_filled_level_eV": -2.52, "dipole_D": -2.42, "next_configuration_eV": 0.88, "starts_tried": 8}, {"distance_Å": 1.1, "screening": 0.00771, "electrons": "17 σ, 12 π", "spin": 1, "S²": 0.75, "highest_filled_level_eV": -2.57, "dipole_D": -2.28, "starts_tried": 8}, {"distance_Å": 1.2, "screening": 0.00459, "electrons": "17 σ, 12 π", "spin": 1, "S²": 0.75, "highest_filled_level_eV": -2.65, "dipole_D": -1.68, "starts_tried": 8}, {"distance_Å": 1.3, "screening": 0.00203, "electrons": "17 σ, 12 π", "spin": 1, "S²": 0.75, "highest_filled_level_eV": -2.77, "dipole_D": -1.0, "starts_tried": 8}, {"distance_Å": 1.4, "screening": -8.55e-06, "electrons": "17 σ, 12 π", "spin": 1, "S²": 0.75, "highest_filled_level_eV": -2.91, "dipole_D": -0.34, "starts_tried": 8}, {"distance_Å": 1.5, "screening": -0.00157, "electrons": "17 σ, 12 π", "spin": 1, "S²": 0.75, "highest_filled_level_eV": -3.06, "dipole_D": 0.27, "starts_tried": 8}, {"distance_Å": 1.6, "screening": -0.00271, "electrons": "17 σ, 12 π", "spin": 1, "S²": 0.75, "highest_filled_level_eV": -3.21, "dipole_D": 0.87, "starts_tried": 8}]}, "convergence_with_the_basis": [{"distance_Å": 0.25, "r²SCAN_eV": {"double_zeta": 2471.3, "triple_zeta": 2454.5, "quadruple_zeta": 2453.5}, "triple_over_quadruple_in_%": 0.0}, {"distance_Å": 0.6, "r²SCAN_eV": {"double_zeta": 262.9, "triple_zeta": 257.6, "quadruple_zeta": 257.3}, "triple_over_quadruple_in_%": 0.1}, {"distance_Å": 1.0, "r²SCAN_eV": {"double_zeta": 31.47, "triple_zeta": 30.2, "quadruple_zeta": 30.14}, "triple_over_quadruple_in_%": 0.2}, {"distance_Å": 1.3, "r²SCAN_eV": {"double_zeta": 4.415, "triple_zeta": 4.048, "quadruple_zeta": 4.017}, "triple_over_quadruple_in_%": 0.8}], "against_VASP": {"about": "How close VASP's PAW files can come. These are other runs than those above: r²SCAN without spin and with Fermi smearing of 0.3 eV, for the pair and its atoms, so that both codes treat spin and occupations alike. The values are free energies. VASP had its PBE-made files, a cubic box of 11 Å and the stated cutoff. Its error is against PySCF with all electrons, and includes those of its frozen cores, its overlapping spheres, its cutoff and its box, and that of PySCF's basis. The box's reached 3.5% in tests with Cs, at 3 eV. VASP's error is given as a percentage only where the all-electron repulsion is over 3 eV. A null is a run that didn't converge or finish, as VASP's may not where its spheres overlap far.", "values": [{"distance_Å": 0.6, "all_electrons_eV": 257.0, "VASP_eV": {"F and Ca_pv at 400 eV": 329.8, "F and Ca_sv at 400 eV": 312.3, "F_h_GW and Ca_sv_GW at 900 eV": 321.2}, "error_in_%": {"F and Ca_pv at 400 eV": 28.3, "F and Ca_sv at 400 eV": 21.5, "F_h_GW and Ca_sv_GW at 900 eV": 24.9}}, {"distance_Å": 0.7, "all_electrons_eV": 142.7, "VASP_eV": {"F and Ca_pv at 400 eV": 211.1, "F and Ca_sv at 400 eV": 188.6, "F_h_GW and Ca_sv_GW at 900 eV": 182.7}, "error_in_%": {"F and Ca_pv at 400 eV": 48.0, "F and Ca_sv at 400 eV": 32.2, "F_h_GW and Ca_sv_GW at 900 eV": 28.1}}, {"distance_Å": 0.8, "all_electrons_eV": 81.91, "VASP_eV": {"F and Ca_pv at 400 eV": 137.0, "F and Ca_sv at 400 eV": 120.0, "F_h_GW and Ca_sv_GW at 900 eV": 101.5}, "error_in_%": {"F and Ca_pv at 400 eV": 67.2, "F and Ca_sv at 400 eV": 46.5, "F_h_GW and Ca_sv_GW at 900 eV": 24.0}}, {"distance_Å": 0.9, "all_electrons_eV": 48.66, "VASP_eV": {"F and Ca_pv at 400 eV": 88.52, "F and Ca_sv at 400 eV": 78.09, "F_h_GW and Ca_sv_GW at 900 eV": 56.83}, "error_in_%": {"F and Ca_pv at 400 eV": 81.9, "F and Ca_sv at 400 eV": 60.5, "F_h_GW and Ca_sv_GW at 900 eV": 16.8}}, {"distance_Å": 1.0, "all_electrons_eV": 29.51, "VASP_eV": {"F and Ca_pv at 400 eV": 55.15, "F and Ca_sv at 400 eV": 49.57, "F_h_GW and Ca_sv_GW at 900 eV": 32.84}, "error_in_%": {"F and Ca_pv at 400 eV": 86.9, "F and Ca_sv at 400 eV": 68.0, "F_h_GW and Ca_sv_GW at 900 eV": 11.3}}, {"distance_Å": 1.1, "all_electrons_eV": 17.51, "VASP_eV": {"F and Ca_pv at 400 eV": 31.19, "F and Ca_sv at 400 eV": 29.43, "F_h_GW and Ca_sv_GW at 900 eV": 18.86}, "error_in_%": {"F and Ca_pv at 400 eV": 78.1, "F and Ca_sv at 400 eV": 68.0, "F_h_GW and Ca_sv_GW at 900 eV": 7.7}}, {"distance_Å": 1.2, "all_electrons_eV": 9.275, "VASP_eV": {"F and Ca_pv at 400 eV": 15.16, "F and Ca_sv at 400 eV": 15.18, "F_h_GW and Ca_sv_GW at 900 eV": 9.699}, "error_in_%": {"F and Ca_pv at 400 eV": 63.5, "F and Ca_sv at 400 eV": 63.7, "F_h_GW and Ca_sv_GW at 900 eV": 4.6}}, {"distance_Å": 1.3, "all_electrons_eV": 3.43, "VASP_eV": {"F and Ca_pv at 400 eV": 5.499, "F and Ca_sv at 400 eV": 5.878, "F_h_GW and Ca_sv_GW at 900 eV": 3.489}, "error_in_%": {"F and Ca_pv at 400 eV": 60.3, "F and Ca_sv at 400 eV": 71.4, "F_h_GW and Ca_sv_GW at 900 eV": 1.7}}, {"distance_Å": 1.4, "all_electrons_eV": -0.619, "VASP_eV": {"F and Ca_pv at 400 eV": 0.025, "F and Ca_sv at 400 eV": 0.322, "F_h_GW and Ca_sv_GW at 900 eV": -0.655}}, {"distance_Å": 1.5, "all_electrons_eV": -3.299, "VASP_eV": {"F and Ca_pv at 400 eV": -3.021, "F and Ca_sv at 400 eV": -2.879, "F_h_GW and Ca_sv_GW at 900 eV": -3.344}}, {"distance_Å": 1.6, "all_electrons_eV": -4.973, "VASP_eV": {"F and Ca_pv at 400 eV": -4.741, "F and Ca_sv at 400 eV": -4.726, "F_h_GW and Ca_sv_GW at 900 eV": -5.008}}, {"distance_Å": 1.8, "all_electrons_eV": -6.425, "VASP_eV": {"F and Ca_pv at 400 eV": -6.224, "F and Ca_sv at 400 eV": -6.312, "F_h_GW and Ca_sv_GW at 900 eV": -6.44}}]}, "run_times": ["a free atom's levels in PySCF, in r²SCAN and then Hartree–Fock, to choose its frozen core, 2 runs (1 atoms): 3 s each on 16 vCPUs (AMD EPYC).", "all-electron runs of a free atom in PySCF: a search of its configurations in r²SCAN, and then LDA, PBE0, ωB97M-V, Hartree–Fock, MP2 and CCSD(T), 2 runs (1 atoms): 5 to 37 s each on 16 vCPUs (AMD EPYC).", "all-electron runs of the pair at each distance in PySCF: a search of its configurations in r²SCAN, and then LDA, PBE0, ωB97M-V, Hartree–Fock, MP2 and CCSD(T) (2 atoms): 2,132 s on 16 vCPUs (AMD EPYC).", "a search of the pair's configurations, in all-electron Hartree–Fock in PySCF (2 atoms): 57 s on 16 vCPUs (AMD EPYC).", "all-electron r²SCAN single points without spin in PySCF, of the pair and its atoms (2 atoms): 32 s on 16 vCPUs (AMD EPYC)."]}